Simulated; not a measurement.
{"property": "adsorption energy", "adsorbate": "F2", "adsorbate_name": "fluorine", "adsorbate_formula": "F2", "surface": "bare bixbyite In₂O₃(111)", "series": ["Adsorption of fluorinating gases on bare bixbyite In₂O₃(111), changing the gas", "Adsorption of F2 on bare oxides, changing the oxide", "Adsorption of F2 on bixbyite In₂O₃(111), changing how the surface is ended"], "definition": "The energy of the slab with one adsorbate, less those of the relaxed clean slab and the free adsorbate, so that a negative one means binding. It has no zero-point, thermal or spin–orbit term.", "method": "Plane-wave PAW DFT, with a dipole correction and Gaussian smearing of 0.01 eV, extrapolated to none. r²SCAN+rVV10 relaxed the slabs at a cutoff of 570 eV with the Γ point. rev-vdW-DF2, RPBE-D3, HSE06-D3 and ωB97M-V are self-consistent single points on those structures, at 510 eV (570 for ωB97M-V). D3 is the dftd3 library's, with zero damping for RPBE and Becke–Johnson damping for HSE06. The free adsorbate is in a box, at Γ. The DFT code's cutoffs are the middle of a smooth edge, and its single points have its search for lower electronic states. The slab's runs have no spin, and that with the adsorbate was tested for a magnetic state.", "slab": "The slab was cut from the bulk crystal, with 3 trilayers, of which the lowest is held. Its back is bare and relaxed. Its cell has 72 O and 48 In, and one adsorbate on one side, which is 0.56 per nm².", "search": "The learned potential PET-MAD with D3 proposed poses from 80 starts and 24 further moves, and a second search proposed other sites for a product. DFT took a few steps in 10 trials, and went on to relax 5. The search was for the whole molecule, and didn't look for its reactions, whose products may lie much lower. Starts were put in contact, so a barrier may lie between the gas and a structure here.", "known_errors": "Against 25 measured energies of small molecules on bare MgO, TiO₂ and ZnO, r²SCAN+rVV10 passed our check. It missed them by 0.12 eV on average (20% of their mean), always binding too strongly, and changes between like cases by 0.08 eV (23%). The other methods' errors in the energies were 9% in rev-vdW-DF2, 17% in RPBE-D3, 24% in HSE06-D3 and 19% in ωB97M-V. None of those adsorbates had F, so this case counts as unchecked. In 76 adsorptions of molecules on silicon and, less often, its oxide and nitride, mostly weak ones, the mean differences from our values corrected to CCSD(T) were 8% (0.05 eV) for r²SCAN+rVV10, 10% for rev-vdW-DF2, 12% for ωB97M-V, 15% for RPBE-D3 and 17% for HSE06-D3. In 70 random cases, two searches that were at least as thorough as this one differed by over 0.05 eV in five (by up to 1.2 eV, or about 50%), and in a sixth only one of them found a minimum with the molecule whole. So a lower structure is missed in a few per cent or more. In 25 cases, 1.3 to 2 times the area moved the energy by 0.02 eV on average (1%), and 0.19 at most. In 27 cases on nine crystalline faces, a slab half as thick again moved it by 0.01 eV on average (1%) and 0.08 at most, but on rutile TiO₂(110) the thickness moved it by up to 0.3 eV (12%).", "lower_product_from_another_start": {"about": "So in r²SCAN+rVV10 the whole adsorbate is at best metastable. The barrier to this wasn't calculated and may be high, and other products may lie lower.", "binding": "It is split into 2 × F (bonded to the surface's In). Within the adsorbate 1 F–F bond opened. Within the slab 2 In–O bonds opened and 1 O–O and 1 In–O bonds formed.", "energy_from_the_same_zero_eV": {"r²SCAN+rVV10": -4.06, "rev-vdW-DF2": -3.61, "RPBE-D3": -3.38, "HSE06-D3": -3.79, "ωB97M-V": -4.04}}, "in_r²SCAN+rVV10": {"geometry": {"about": "A bond here is a distance within 0.4 Å of the sum of two covalent radii, or 0.3 Å with H.", "binding": "No atom of it is within bonding distance of the surface, and it has no ordinary hydrogen bond.", "pair_that_comes_nearest_to_a_bond_ang": {"adsorbate F to surface O": 2.03}, "height_of_its_lowest_F_over_the_outermost_O_ang": 1.43, "its_most_changed_bonds_free_and_adsorbed_ang": {"F–F": [[1.397, 1.55]]}, "largest_move_in_the_slab_but_for_H_ang": {"O": 0.09}, "shortest_distance_to_its_periodic_images_ang": 13.18}, "parts_of_the_energy_eV": {"straining_the_slab": 0.07, "straining_the_adsorbate": 0.34, "joining_the_two_in_those_shapes": -0.79}, "rVV10's_term_within_the_whole_eV": -0.11, "bader_charges_e": {"net_on_the_adsorbate's_atoms": -0.31}, "dipole_of_the_free_adsorbate_debye": 0.0, "shift_of_the_vacuum_level_on_adsorption_eV": 0.36, "vibrations": {"about": "Harmonic and unscaled. The slab is fixed. Modes against the surface are rough, and those under 100 cm⁻¹ aren't listed.", "free_per_cm": [1048], "adsorbed_per_cm": [559, 236, 224, 158], "change_of_zero_point_energy_on_adsorption_eV": 0.01}, "other_relaxed_structures": [{"binding": "No atom of it is within bonding distance of the surface, and it has no ordinary hydrogen bond.", "energy_from_the_same_zero_eV": -0.35}], "structure": {"about": "In Å, from the slab's nearest atom, with z along the outward normal.", "cell_ang": [[14.324, 0.0, 0.0], [-7.162, 12.405, 0.0], [0.0, 0.0, 25.0]], "adsorbate": ["F 0.67 2.58 2.38", "F 0.38 1.37 1.44"], "nearest_atoms_of_the_slab": ["O 0.00 0.00 0.00", "In 1.65 0.93 -1.08", "O 2.00 2.92 -0.42", "O -1.64 3.09 0.01", "In -1.71 1.10 -0.77", "In 0.11 3.80 -0.91", "O -0.07 1.97 -2.03", "O 3.59 0.26 -0.48", "In -0.23 -1.88 -0.96", "O -3.46 0.14 0.02"]}}, "orbital_levels_from_the_vacuum_eV": {"about": "A thin slab's edges differ from a thick crystal's, and may be those of either face. An empty level within 1.2 eV of the vacuum is left out.", "r²SCAN+rVV10": {"clean_slab_over_the_whole_zone": {"highest_filled": -6.5, "lowest_empty": -5.09}, "free_adsorbate": {"highest_filled": -9.88, "lowest_empty": -5.14}, "with_the_adsorbate_on_the_mesh": {"highest_filled": -6.83, "lowest_empty": -5.45, "shares_of_those_on_the_adsorbate": [0.0, 0.02]}}, "HSE06": {"clean_slab_over_the_whole_zone": {"highest_filled": -7.18, "lowest_empty": -4.79}, "free_adsorbate": {"highest_filled": -11.32, "lowest_empty": -4.13}, "with_the_adsorbate_on_the_mesh": {"highest_filled": -7.48, "lowest_empty": -5.09, "shares_of_those_on_the_adsorbate": [0.0, 0.01]}}}, "runs_below": "They are those on the slab with its adsorbate, and any that ran out of memory. The references' had like inputs, and are left out with their warnings. The first steps were stopped after six on purpose, which the DFT code can call a failure.", "run_times": ["search for poses with the learned potential PET-MAD-S 1.6.0 and D3 (122 atoms): 871 s on 16 vCPUs (AMD EPYC).", "r²SCAN+rVV10 first steps from several poses in the DFT code, 3 runs (122 atoms): 317 to 697 s each on 8 vCPUs (AMD EPYC, Intel Xeon).", "r²SCAN+rVV10 relaxation, 5 runs (122 atoms): 36 to 359 s each on 8 vCPUs (AMD EPYC, Intel Xeon).", "relaxations with a learned potential, and not DFT (122 atoms): 26 s on one shared H100.", "r²SCAN+rVV10 forces at displaced structures, for vibrations, in the DFT code (122 atoms): 391 s on 8 vCPUs (AMD EPYC).", "r²SCAN+rVV10 single point, 3 runs (122 atoms): 263 to 296 s each on 8 vCPUs (AMD EPYC, Intel Xeon).", "rev-vdW-DF2 and RPBE single points, 2 runs (122 atoms): 39 to 42 s each on 8 vCPUs (AMD EPYC).", "HSE06 single point, 2 runs (122 atoms): 759 to 769 s each on 8 vCPUs (AMD EPYC, Intel Xeon).", "ωB97M-V single point, 2 runs (122 atoms): 1,555 to 1,932 s each on 8 vCPUs (AMD EPYC)."]}